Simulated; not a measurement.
{"formula": "SrY4Al5", "space_group": "P4/mmm", "property": "optical response and colour of a metal", "method": {"name": "r²SCAN", "program": "dft", "known_error": "In our tests on 21 metals, its reflectance near 633 nm missed the measured one by 4 percentage points in the median, but by 19 to 28 in copper, TiN and AuAl₂, and in an earlier test by 38 in VN."}, "notes": ["The spectrum is that of independent particles, without local fields or spin–orbit coupling. The free electrons' damping isn't calculated, but taken as 0.1 eV. The transitions between bands are smeared by 0.1 eV, and their lifetimes, which would smooth peaks and dips, are left out.", "A reflectance is a flat surface's at normal incidence, and the colour is that of its mirror reflection in daylight. They and ε are means over polarisations. The film is free-standing and has that mean ε, and the sunlight is AM1.5G. The sphere is far smaller than the wavelength, and a value for a range is a mean over photon energy.", "The lowest plasmon is taken as the first energy at which ε₁ rises through zero with an ε₂ under 2, or under 5 if that zero is sharp. The strongest peak of energy loss can lie far higher. Over 8 eV ε₁ often grazes zero, so the plasmon can be many eV wide, and another zero could have counted. Its energy hasn't been tested against measurement."], "structure": {"cell": {"a": 3.657, "c": 18.437}, "sites": [["Sr", "1a", 0, 0, 0], ["Y", "2g", 0, 0, 0.2114], ["Y", "2g", 0, 0, 0.4041], ["Al", "1d", 0.5, 0.5, 0.5], ["Al", "2h", 0.5, 0.5, 0.1192], ["Al", "2h", 0.5, 0.5, 0.3081]], "relaxed_in": "r²SCAN", "starting_structure": "a guess, made by putting other elements into a known structure and scaling its cell"}, "values": {"unscreened_plasma_energy_of_free_electrons_eV": 3.38, "least_unscreened_plasma_energy_over_polarisations_eV": 2.34, "polarisation_of_plasmon_and_onset": "across c", "lowest_plasmon_eV": 12.92, "interband_onset_eV": null, "reflectance_percent": {"450 nm": 58, "550 nm": 60, "633 nm": 60, "650 nm": 61}, "permittivity_at_633_nm": {"ε1": -2.8, "ε2": 27}, "interband_ε2": {"0.5 eV": 28, "0.75 eV": 18, "1 eV": 22, "1.25 eV": 26, "1.5 eV": 36, "2 eV": 26, "3 eV": 14, "5 eV": 4.0}, "plasmonic_quality_−ε1/ε2_at_633_nm": 0.11, "colour_CIELAB": {"L*": 82, "a*": -1, "b*": 1, "C*": 1}, "sunlight_absorbed_by_an_opaque_piece_percent": 42, "daylight_through_a_10_nm_film_percent": 18, "width_of_hyperbolic_range_eV": 0.0, "absorption_of_a_small_sphere_in_water_um2_per_um3": {"400 to 700 nm": 14, "700 to 1350 nm": 3.5}, "mean_interband_ε2_from_800_to_2500_nm": 25}, "ground_state": {"method": "r²SCAN", "program": "dft", "energy_above_hull_meV_per_atom": 95, "magnetic_order": "none"}, "notes_on_the_results": {"notes": ["The free electrons' plasma energy is 3.38 eV (3.8 across c and 2.3 along c). The plasmon is given for light polarised across c, where the crystal conducts best. That polarisation's ε₁ first rises through zero at 0.66 eV, but with an ε₂ of 16 that is too damped to count as a plasmon. The lowest zero that is sharp, or has little loss, is the plasmon at 12.92 eV.", "Up to 8 eV, the mean ε₂ of the transitions between bands has local peaks of 29 at 0.6 eV, 38 at 1.6 eV and 4.9 at 6.5 eV. For light polarised across c, the ε₂ of the transitions between bands is already over 1 at 0.3 eV, the lowest energy that is looked at, so no onset is given. A clear window, in which it stays under 1 just above the plasmon, is looked for only where the plasmon lies under 5 eV.", "At 633 nm, by axis, ε is −4.7 + 28i across c and 0.85 + 25i along c. Depending on the polarisation, it reflects 62% across c and 56% along c, a contrast of 5 points by the unrounded values.", "The absorption of a small sphere of it in water has no strong, clear peak between 0.5 and 5 eV, but rises to 134 μm² per μm³ by 5 eV. The sphere's plasmon needs ε₁ near −3.5 and a small ε₂.", "From 0.3 eV, the lowest energy that is looked at, to 0.58 eV, ε₁ is negative for one polarisation and positive for another, and that is the widest of several such stretches. But to count as hyperbolic it has to be larger in size than ε₂ in both, and no such range is 0.05 eV wide. Within that stretch it comes nearest at 0.36 eV, where ε is −77 + 31i across c and 30 + 61i along c."]}, "run_times": {"this_property": ["r²SCAN single point with independent-particle optics (10 atoms, 288 k-points, 132 bands, k·p interpolation between the k-points): 85 s on 4 vCPUs (AMD EPYC)."]}}